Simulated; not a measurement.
{"series": "A free film of monoclinic (P2₁/c) ZrO2 with (-101) faces, 8 layers of cations thick, at its crystal's own lattice, with n × (H2O taken up) on each face of the cell", "what_changes": "the number n", "about": "These values are gathered from the members' own records, and the series may have further members that aren't given here. A pair of members is compared in the methods that have both. The methods disagree on it if two put it in opposite orders, each by more than any stated margin, and it's otherwise too close to tell if one is within that margin. Signs are counted likewise. A percentage is null where the mean size is within the margin. Agreement between methods doesn't show that they're right.", "quantities": [{"quantity": "the mean surface energy of its two faces, against free H2O at 0 K, in J/m²", "methods_and_checks": ["Single points, in VASP unless another code is named, on r²SCAN+rVV10 structures that the learned potential PET-MAD searched, at 0 K with static nuclei. One-shot HSE06 is HSE06's energy and levels on r²SCAN+rVV10's orbitals, without self-consistency. r²SCAN+rVV10's adsorption energies of water, with no vibrations, against 10 heats measured on oxides' powders: 39% off on average (our mark is 25%), and 10 are too large in size; the changes between them are 59% off (mark 50%), and 26 of 33 go the right way. This missed our marks. r²SCAN+rVV10's adsorption energies of water and ammonia, with no vibrations, against 6 from thermal desorption off single faces of TiO2 and MgO: 24% off on average (our mark is 25%), and 5 are too large in size; the changes between them are 40% off (mark 50%), and 6 of 6 go the right way. This met our marks. r²SCAN+rVV10's surface energies with water, against 7 measured on powders: 62% off on average (our mark is 25%), and 0 are too large in size; the changes between them are 92% off (mark 50%), and 13 of 17 go the right way. This missed our marks. A search with twice the effort, from another seed, found a lower form, by over 0.02 J/m², in 3 of 34 films with an ending or moved ions that keep their phase. The largest gain was 0.09 J/m², or 8% of their mean surface energy. The records give the forms so found, but a film with no such start may have missed as much."], "members": [{"member": "n = 1", "r²SCAN+rVV10": 0.869, "r²SCAN": 0.676, "PBEsol": 0.641, "LDA": 0.748, "one-shot HSE06": 0.593}, {"member": "n = 2", "r²SCAN+rVV10": 0.221, "r²SCAN": 0.114, "PBEsol": 0.07, "LDA": -0.031, "one-shot HSE06": 0.129}, {"member": "n = 3", "r²SCAN+rVV10": -0.281, "r²SCAN": -0.324, "PBEsol": -0.365, "LDA": -0.667, "one-shot HSE06": -0.21}, {"member": "n = 4", "note": "Some of its molecules are on no cation, and its levels depend on how those are turned, so they aren't compared.", "r²SCAN+rVV10": -0.634, "r²SCAN": -0.622, "PBEsol": -0.702, "LDA": -1.151, "one-shot HSE06": -0.449}, {"member": "n = 5", "note": "It lies on another cut of the crystal than the one that breaks the fewest bonds, on which it ended higher or left its phase. Its cut leaves part of a rumpled layer on each face, so each of its layers here joins parts of two. Like films may lie on either cut, and a difference between them can be mainly due to that. The bare film that its change counts from lies on another cut of the crystal, so that change includes rearranging the film from one cut to the other. Some of its molecules are on no cation, and its levels depend on how those are turned, so they aren't compared.", "r²SCAN+rVV10": -0.957, "r²SCAN": -0.896, "PBEsol": -1.005, "LDA": -1.607, "one-shot HSE06": -0.664}], "agreement": {"margin": 0.02, "all methods": {"on_each_member's_sign": {"agree": 4, "disagree": 1}, "on_each_pair's_order": {"agree": 10, "disagree": 0}}, "r²SCAN against r²SCAN+rVV10": {"on_each_member's_sign": {"agree": 5, "disagree": 0}, "on_each_pair's_order": {"agree": 10, "disagree": 0}, "mean_difference": -0.054, "mean_absolute_difference_as_percent_of_the_mean_size": 14.0, "mean_absolute_difference_in_changes_between_members_as_percent_of_their_mean_size": 13.9}, "PBEsol against r²SCAN+rVV10": {"on_each_member's_sign": {"agree": 5, "disagree": 0}, "on_each_pair's_order": {"agree": 10, "disagree": 0}, "mean_difference": -0.116, "mean_absolute_difference_as_percent_of_the_mean_size": 19.5, "mean_absolute_difference_in_changes_between_members_as_percent_of_their_mean_size": 9.8}, "LDA against r²SCAN+rVV10": {"on_each_member's_sign": {"agree": 4, "disagree": 1}, "on_each_pair's_order": {"agree": 10, "disagree": 0}, "mean_difference": -0.385, "mean_absolute_difference_as_percent_of_the_mean_size": 65.0, "mean_absolute_difference_in_changes_between_members_as_percent_of_their_mean_size": 29.4}, "one-shot HSE06 against r²SCAN+rVV10": {"on_each_member's_sign": {"agree": 5, "disagree": 0}, "on_each_pair's_order": {"agree": 10, "disagree": 0}, "mean_difference": 0.0362, "mean_absolute_difference_as_percent_of_the_mean_size": 31.0, "mean_absolute_difference_in_changes_between_members_as_percent_of_their_mean_size": 31.4}}}, {"quantity": "the film's energy over the compound's usual crystal, against free H2O at 0 K, in meV per cation", "methods_and_checks": ["Single points, in VASP unless another code is named, on r²SCAN+rVV10 structures that the learned potential PET-MAD searched, at 0 K with static nuclei. One-shot HSE06 is HSE06's energy and levels on r²SCAN+rVV10's orbitals, without self-consistency. r²SCAN+rVV10's adsorption energies of water, with no vibrations, against 10 heats measured on oxides' powders: 39% off on average (our mark is 25%), and 10 are too large in size; the changes between them are 59% off (mark 50%), and 26 of 33 go the right way. This missed our marks. r²SCAN+rVV10's adsorption energies of water and ammonia, with no vibrations, against 6 from thermal desorption off single faces of TiO2 and MgO: 24% off on average (our mark is 25%), and 5 are too large in size; the changes between them are 40% off (mark 50%), and 6 of 6 go the right way. This met our marks. r²SCAN+rVV10's surface energies with water, against 7 measured on powders: 62% off on average (our mark is 25%), and 0 are too large in size; the changes between them are 92% off (mark 50%), and 13 of 17 go the right way. This missed our marks. A search with twice the effort, from another seed, found a lower form, by over 0.02 J/m², in 3 of 34 films with an ending or moved ions that keep their phase. The largest gain was 0.09 J/m², or 8% of their mean surface energy. The records give the forms so found, but a film with no such start may have missed as much."], "members": [{"member": "n = 1", "r²SCAN+rVV10": 239.9, "r²SCAN": 186.5, "PBEsol": 176.9, "LDA": 206.5, "one-shot HSE06": 163.7}, {"member": "n = 2", "r²SCAN+rVV10": 61.1, "r²SCAN": 31.4, "PBEsol": 19.3, "LDA": -8.7, "one-shot HSE06": 35.7}, {"member": "n = 3", "r²SCAN+rVV10": -77.4, "r²SCAN": -89.5, "PBEsol": -100.6, "LDA": -184.0, "one-shot HSE06": -58.1}, {"member": "n = 4", "note": "Some of its molecules are on no cation, and its levels depend on how those are turned, so they aren't compared.", "r²SCAN+rVV10": -175.1, "r²SCAN": -171.8, "PBEsol": -193.7, "LDA": -317.6, "one-shot HSE06": -124.0}, {"member": "n = 5", "note": "It lies on another cut of the crystal than the one that breaks the fewest bonds, on which it ended higher or left its phase. Its cut leaves part of a rumpled layer on each face, so each of its layers here joins parts of two. Like films may lie on either cut, and a difference between them can be mainly due to that. The bare film that its change counts from lies on another cut of the crystal, so that change includes rearranging the film from one cut to the other. Some of its molecules are on no cation, and its levels depend on how those are turned, so they aren't compared.", "r²SCAN+rVV10": -264.2, "r²SCAN": -247.4, "PBEsol": -277.5, "LDA": -443.5, "one-shot HSE06": -183.4}], "agreement": {"margin": 3.0, "all methods": {"on_each_member's_sign": {"agree": 4, "disagree": 1}, "on_each_pair's_order": {"agree": 10, "disagree": 0}}, "r²SCAN against r²SCAN+rVV10": {"on_each_member's_sign": {"agree": 5, "disagree": 0}, "on_each_pair's_order": {"agree": 10, "disagree": 0}, "mean_difference": -15.0, "mean_absolute_difference_as_percent_of_the_mean_size": 14.1, "mean_absolute_difference_in_changes_between_members_as_percent_of_their_mean_size": 13.9}, "PBEsol against r²SCAN+rVV10": {"on_each_member's_sign": {"agree": 5, "disagree": 0}, "on_each_pair's_order": {"agree": 10, "disagree": 0}, "mean_difference": -32.0, "mean_absolute_difference_as_percent_of_the_mean_size": 19.6, "mean_absolute_difference_in_changes_between_members_as_percent_of_their_mean_size": 9.9}, "LDA against r²SCAN+rVV10": {"on_each_member's_sign": {"agree": 4, "disagree": 1}, "on_each_pair's_order": {"agree": 10, "disagree": 0}, "mean_difference": -106.0, "mean_absolute_difference_as_percent_of_the_mean_size": 65.0, "mean_absolute_difference_in_changes_between_members_as_percent_of_their_mean_size": 29.3}, "one-shot HSE06 against r²SCAN+rVV10": {"on_each_member's_sign": {"agree": 5, "disagree": 0}, "on_each_pair's_order": {"agree": 10, "disagree": 0}, "mean_difference": 9.92, "mean_absolute_difference_as_percent_of_the_mean_size": 30.9, "mean_absolute_difference_in_changes_between_members_as_percent_of_their_mean_size": 31.4}}}, {"quantity": "the film's gap, in eV", "methods_and_checks": ["Single points, in VASP unless another code is named, on r²SCAN+rVV10 structures that the learned potential PET-MAD searched, at 0 K with static nuclei. One-shot HSE06 is HSE06's energy and levels on r²SCAN+rVV10's orbitals, without self-consistency. The crystals' ionisation energies in HSE06, one-shot or self-consistent, against 9 from photoemission on oxides and GaN: 7% off on average (our mark is 10%), and 3 are too large in size; the changes between them are 71% off (mark 50%), and 24 of 27 go the right way. This missed our marks. A search with twice the effort, from another seed, found a lower form, by over 0.02 J/m², in 3 of 34 films with an ending or moved ions that keep their phase. The largest gain was 0.09 J/m², or 8% of their mean surface energy. The records give the forms so found, but a film with no such start may have missed as much. With hydrogen on the faces, the levels depend on which of several nearly tied arrangements is lowest. In 33 of our first 94 watered films with several forms, those within 0.1 eV of each other differed by over 0.5 eV in the vacuum's step, and by up to 1.9 eV, or 30% of an ionisation energy. One-shot gaps are wider than self-consistent ones by 10% in TiO2, 32% in CeO2, and within 5% of them in our other compounds that had both."], "members": [{"member": "n = 1", "r²SCAN+rVV10": 4.26, "one-shot HSE06": 5.46}, {"member": "n = 2", "r²SCAN+rVV10": 4.23, "one-shot HSE06": 5.41}, {"member": "n = 3", "r²SCAN+rVV10": 4.33, "one-shot HSE06": 5.51}, {"member": "n = 4", "note": "Some of its molecules are on no cation, and its levels depend on how those are turned, so they aren't compared."}, {"member": "n = 5", "note": "It lies on another cut of the crystal than the one that breaks the fewest bonds, on which it ended higher or left its phase. Its cut leaves part of a rumpled layer on each face, so each of its layers here joins parts of two. Like films may lie on either cut, and a difference between them can be mainly due to that. The bare film that its change counts from lies on another cut of the crystal, so that change includes rearranging the film from one cut to the other. Some of its molecules are on no cation, and its levels depend on how those are turned, so they aren't compared."}], "agreement": {"margin": 0.05, "one-shot HSE06 against r²SCAN+rVV10": {"on_each_member's_sign": {"agree": 3, "disagree": 0}, "on_each_pair's_order": {"agree": 1, "disagree": 0, "too_close_to_tell": 2}, "mean_difference": 1.19, "mean_absolute_difference_as_percent_of_the_mean_size": 27.8, "mean_absolute_difference_in_changes_between_members_as_percent_of_their_mean_size": 20.0}}}, {"quantity": "the crystal's ionisation energy through the film's faces, as their mean, in eV", "methods_and_checks": ["Single points, in VASP unless another code is named, on r²SCAN+rVV10 structures that the learned potential PET-MAD searched, at 0 K with static nuclei. One-shot HSE06 is HSE06's energy and levels on r²SCAN+rVV10's orbitals, without self-consistency. The crystals' ionisation energies in HSE06, one-shot or self-consistent, against 9 from photoemission on oxides and GaN: 7% off on average (our mark is 10%), and 3 are too large in size; the changes between them are 71% off (mark 50%), and 24 of 27 go the right way. This missed our marks. A search with twice the effort, from another seed, found a lower form, by over 0.02 J/m², in 3 of 34 films with an ending or moved ions that keep their phase. The largest gain was 0.09 J/m², or 8% of their mean surface energy. The records give the forms so found, but a film with no such start may have missed as much. With hydrogen on the faces, the levels depend on which of several nearly tied arrangements is lowest. In 33 of our first 94 watered films with several forms, those within 0.1 eV of each other differed by over 0.5 eV in the vacuum's step, and by up to 1.9 eV, or 30% of an ionisation energy. One-shot gaps are wider than self-consistent ones by 10% in TiO2, 32% in CeO2, and within 5% of them in our other compounds that had both."], "members": [{"member": "n = 1", "r²SCAN+rVV10": 6.99, "one-shot HSE06": 7.72}, {"member": "n = 2", "r²SCAN+rVV10": 6.59, "one-shot HSE06": 7.32}, {"member": "n = 3", "r²SCAN+rVV10": 6.4, "one-shot HSE06": 7.13}, {"member": "n = 4", "note": "Some of its molecules are on no cation, and its levels depend on how those are turned, so they aren't compared."}, {"member": "n = 5", "note": "It lies on another cut of the crystal than the one that breaks the fewest bonds, on which it ended higher or left its phase. Its cut leaves part of a rumpled layer on each face, so each of its layers here joins parts of two. Like films may lie on either cut, and a difference between them can be mainly due to that. The bare film that its change counts from lies on another cut of the crystal, so that change includes rearranging the film from one cut to the other. Some of its molecules are on no cation, and its levels depend on how those are turned, so they aren't compared."}], "agreement": {"margin": 0.05, "one-shot HSE06 against r²SCAN+rVV10": {"on_each_member's_sign": {"agree": 3, "disagree": 0}, "on_each_pair's_order": {"agree": 3, "disagree": 0}, "mean_difference": 0.73, "mean_absolute_difference_as_percent_of_the_mean_size": 11.0, "mean_absolute_difference_in_changes_between_members_as_percent_of_their_mean_size": 0.0}}}, {"quantity": "the energy of the change from the bare film, against free H2O at 0 K, in eV for each (H2O taken up)", "methods_and_checks": ["Single points, in VASP unless another code is named, on r²SCAN+rVV10 structures that the learned potential PET-MAD searched, at 0 K with static nuclei. One-shot HSE06 is HSE06's energy and levels on r²SCAN+rVV10's orbitals, without self-consistency. r²SCAN+rVV10's adsorption energies of water, with no vibrations, against 10 heats measured on oxides' powders: 39% off on average (our mark is 25%), and 10 are too large in size; the changes between them are 59% off (mark 50%), and 26 of 33 go the right way. This missed our marks. r²SCAN+rVV10's adsorption energies of water and ammonia, with no vibrations, against 6 from thermal desorption off single faces of TiO2 and MgO: 24% off on average (our mark is 25%), and 5 are too large in size; the changes between them are 40% off (mark 50%), and 6 of 6 go the right way. This met our marks. r²SCAN+rVV10's surface energies with water, against 7 measured on powders: 62% off on average (our mark is 25%), and 0 are too large in size; the changes between them are 92% off (mark 50%), and 13 of 17 go the right way. This missed our marks. A search with twice the effort, from another seed, found a lower form, by over 0.02 J/m², in 3 of 34 films with an ending or moved ions that keep their phase. The largest gain was 0.09 J/m², or 8% of their mean surface energy. The records give the forms so found, but a film with no such start may have missed as much."], "members": [{"member": "n = 1", "r²SCAN+rVV10": -1.734, "r²SCAN": -1.744, "PBEsol": -1.547, "LDA": -1.697, "one-shot HSE06": -1.71}, {"member": "n = 2", "r²SCAN+rVV10": -1.582, "r²SCAN": -1.492, "PBEsol": -1.404, "LDA": -1.71, "one-shot HSE06": -1.367}, {"member": "n = 3", "r²SCAN+rVV10": -1.424, "r²SCAN": -1.317, "PBEsol": -1.256, "LDA": -1.607, "one-shot HSE06": -1.161}, {"member": "n = 4", "note": "Some of its molecules are on no cation, and its levels depend on how those are turned, so they aren't compared.", "r²SCAN+rVV10": -1.263, "r²SCAN": -1.153, "PBEsol": -1.128, "LDA": -1.473, "one-shot HSE06": -1.003}, {"member": "n = 5", "note": "It lies on another cut of the crystal than the one that breaks the fewest bonds, on which it ended higher or left its phase. Its cut leaves part of a rumpled layer on each face, so each of its layers here joins parts of two. Like films may lie on either cut, and a difference between them can be mainly due to that. The bare film that its change counts from lies on another cut of the crystal, so that change includes rearranging the film from one cut to the other. Some of its molecules are on no cation, and its levels depend on how those are turned, so they aren't compared.", "r²SCAN+rVV10": -1.153, "r²SCAN": -1.043, "PBEsol": -1.036, "LDA": -1.379, "one-shot HSE06": -0.897}], "agreement": {"margin": 0.03, "all methods": {"on_each_member's_sign": {"agree": 5, "disagree": 0}, "on_each_pair's_order": {"agree": 9, "disagree": 0, "too_close_to_tell": 1}}, "r²SCAN against r²SCAN+rVV10": {"on_each_member's_sign": {"agree": 5, "disagree": 0}, "on_each_pair's_order": {"agree": 10, "disagree": 0}, "mean_difference": 0.0814, "mean_absolute_difference_as_percent_of_the_mean_size": 6.0, "mean_absolute_difference_in_changes_between_members_as_percent_of_their_mean_size": 17.6}, "PBEsol against r²SCAN+rVV10": {"on_each_member's_sign": {"agree": 5, "disagree": 0}, "on_each_pair's_order": {"agree": 10, "disagree": 0}, "mean_difference": 0.157, "mean_absolute_difference_as_percent_of_the_mean_size": 11.0, "mean_absolute_difference_in_changes_between_members_as_percent_of_their_mean_size": 12.4}, "LDA against r²SCAN+rVV10": {"on_each_member's_sign": {"agree": 5, "disagree": 0}, "on_each_pair's_order": {"agree": 9, "disagree": 0, "too_close_to_tell": 1}, "mean_difference": -0.142, "mean_absolute_difference_as_percent_of_the_mean_size": 11.0, "mean_absolute_difference_in_changes_between_members_as_percent_of_their_mean_size": 41.1}, "one-shot HSE06 against r²SCAN+rVV10": {"on_each_member's_sign": {"agree": 5, "disagree": 0}, "on_each_pair's_order": {"agree": 10, "disagree": 0}, "mean_difference": 0.204, "mean_absolute_difference_as_percent_of_the_mean_size": 14.2, "mean_absolute_difference_in_changes_between_members_as_percent_of_their_mean_size": 35.3}}}, {"quantity": "the mean surface stress, in N/m", "methods_and_checks": ["Single points, in VASP unless another code is named, on r²SCAN+rVV10 structures that the learned potential PET-MAD searched, at 0 K with static nuclei. One-shot HSE06 is HSE06's energy and levels on r²SCAN+rVV10's orbitals, without self-consistency. It hasn't been checked against measurements. A search with twice the effort, from another seed, found a lower form, by over 0.02 J/m², in 3 of 34 films with an ending or moved ions that keep their phase. The largest gain was 0.09 J/m², or 8% of their mean surface energy. The records give the forms so found, but a film with no such start may have missed as much."], "members": [{"member": "n = 1", "r²SCAN+rVV10": 1.34}, {"member": "n = 2", "r²SCAN+rVV10": 0.9}, {"member": "n = 3", "r²SCAN+rVV10": 0.52}, {"member": "n = 4", "note": "Some of its molecules are on no cation, and its levels depend on how those are turned, so they aren't compared.", "r²SCAN+rVV10": 0.3}, {"member": "n = 5", "note": "It lies on another cut of the crystal than the one that breaks the fewest bonds, on which it ended higher or left its phase. Its cut leaves part of a rumpled layer on each face, so each of its layers here joins parts of two. Like films may lie on either cut, and a difference between them can be mainly due to that. The bare film that its change counts from lies on another cut of the crystal, so that change includes rearranging the film from one cut to the other. Some of its molecules are on no cation, and its levels depend on how those are turned, so they aren't compared.", "r²SCAN+rVV10": 0.36}]}]}